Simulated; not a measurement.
{"formula": "Na3La2(BO3)3", "space_group": "Amm2", "property": "elastic stiffness", "method": {"name": "r²SCAN, from the stresses under small strains with the atoms relaxed, at 0 K", "program": "dft", "known_error": "In our tests of r²SCAN on semiconductors and insulators without moments, the bulk modulus was typically 6% from the measured one (167 crystals), and the shear modulus 4%, mostly too high (57)."}, "notes": ["The remaining notes are on the crystal's structure and ground state.", "The gap in r²SCAN is typically 20 to 30% too narrow, by our tests."], "caution": "Some of these results are doubtful; see the notes after them.", "structure": {"cell": {"a": 5.145, "b": 11.321, "c": 7.293}, "sites": [["Na", "2a", 0, 0, 0], ["Na", "2a", 0, 0, 0.4152], ["Na", "2b", 0.5, 0, 0.664], ["La", "4e", 0.5, 0.2128, 0.2892], ["B", "2b", 0.5, 0, 0.0614], ["B", "4d", 0, 0.215, 0.6118], ["O", "2b", 0.5, 0, 0.252], ["O", "4d", 0, 0.1744, 0.1923], ["O", "4e", 0.5, 0.1048, 0.9691], ["O", "8f", 0.233, 0.1586, 0.5774]], "relaxed_in": "r²SCAN", "starting_structure": "a calculated one from the Materials Project"}, "values": {"bulk_modulus_GPa": null, "shear_modulus_GPa": null, "young_modulus_GPa": null, "poisson_ratio": null, "elastically_stable": null, "elastic_constants_GPa": null, "density_g_per_cm3": 4.09}, "ground_state": {"method": "r²SCAN", "program": "dft", "energy_above_hull_meV_per_atom": 0, "magnetic_order": "none"}, "notes_on_the_results": {"notes": ["A strain of about 1% moves atoms by up to 0.16 Å, too far for the stresses to be taken as linear in it, so there are no reliable elastic constants. The crystal is very soft along that motion, or unstable. Atoms of the site O3, counting that element's sites in the structure's order, move furthest, one of them roughly along a, under the strain ε₃ = +1%, ε₆ = −1.5% (x along a and y in the plane of a and b).", "A linear fit to the stresses all the same gives, in GPa, C₁₁ = 188, C₁₂ = 47.5, C₁₃ = 49.8, C₂₂ = 209, C₂₃ = 54.8, C₃₃ = 111, C₄₄ = 46.4, C₅₅ = 33.7, C₆₆ = −15.3 (atoms relaxed under strains of about 1%, x along a and y in the plane of a and b). By those the crystal would be mechanically unstable. These numbers may be far off, and don't count as results."]}, "run_times": {"this_property": ["r²SCAN relaxation in a fixed cell for the elastic constants, 6 runs (17 atoms, 90 k-points): from 17 s (5 steps) to 27 s (7 steps) on 16 vCPUs (AMD EPYC), summing to 2.2 min."]}}